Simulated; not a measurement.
{"formula": "Rb2MoO4", "space_group": "C2/m", "property": "band gap under pressure", "method": {"name": "r²SCAN, from cells of slightly less and more volume with the shape and atoms relaxed, at 0 K", "program": "dft", "known_error": "In our tests of r²SCAN on nine mostly stiff crystals without moments, the gap's dE/d ln V was on average 1.0 eV from the measured one and its dE/dP 7 meV per GPa, though a soft crystal's error per GPa can be many times that."}, "notes": ["The remaining notes are on the crystal's structure and ground state.", "In a wide-gap oxide of Ti, V, Nb, Ta, Mo or W, the gap in r²SCAN is typically 0 to 15% below the measured edge of absorption, by our tests."], "caution": "Some of these results are doubtful; see the notes after them.", "values": {"gap_slope_with_pressure_meV_per_GPa": 24.1, "gap_slope_with_log_volume_eV": -0.68, "least_direct_gap_slope_with_log_volume_eV": -0.52, "hydrostatic_bulk_modulus_GPa": 28.2}, "structure": {"cell": {"a": 12.849, "b": 6.233, "c": 7.853, "beta": 115.66}, "sites": [["Rb", "4i", 0.012, 0, 0.2381], ["Rb", "4i", 0.3441, 0, 0.2547], ["Mo", "4i", 0.3258, 0, 0.7783], ["O", "4i", 0.1754, 0, 0.6282], ["O", "4i", 0.4093, 0, 0.6483], ["O", "8j", 0.1421, 0.2682, 0.078]], "relaxed_in": "r²SCAN", "starting_structure": "a measured one from the Crystallography Open Database"}, "ground_state": {"method": "r²SCAN", "program": "dft", "energy_above_hull_meV_per_atom": 0, "band_gap_eV": 4.89, "magnetic_order": "none"}, "notes_on_the_results": {"notes": ["With 2% less and more volume (steps of 0.02 in ln V), and the shape and atoms relaxed, the pressure changes by +0.59 and −0.54 GPa, which is a bulk modulus of 28.2 GPa. Each 1% of volume changes a by 0.27%, b by 0.45% and c by 0.41%, and the angles too.", "The r²SCAN gap changes by +15 meV when squeezed and by −13 meV when stretched, so dE/d ln V is −0.68 eV and dE/dP is 24.1 meV per GPa.", "The least direct gap changes by +11 meV when squeezed and by −10 meV when stretched, so its dE/d ln V is −0.52 eV and its dE/dP is 18.6 meV per GPa.", "A slope of under 1 eV in the volume is within the method's error, so even its sign is unsure."]}, "run_times": {"this_property": ["r²SCAN relaxation in a fixed cell, 7 runs (14 atoms, 144 k-points): from 12 s (3 steps) to 21 s (4 steps) on 16 vCPUs (AMD EPYC), summing to 1.9 min.", "r²SCAN single point with band energies, 3 runs (14 atoms, 36 k-points, bands at 50 k-points): 6 to 7 s each on 16 vCPUs (AMD EPYC), summing to 20 s.", "Together these used 35 vCPU-minutes."]}}